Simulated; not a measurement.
{"formula": "MgMnF6", "space_group": "P-31c", "property": "electric field gradients and quadrupole couplings", "method": {"name": "r²SCAN+U (U = 1.7 eV on Mn)", "program": "dft", "known_error": "In our tests on 74 crystals, none a known magnet or with a U, 83 quadrupole couplings lay typically 10% from the measured ones, but small ones can be far off, and in four salts with nearly degenerate d orbitals Fe's Mössbauer splittings were mostly 1.6 to 3 times too large."}, "notes": ["The gradients are for atoms at rest. Vzz is the tensor's principal value of largest size. A coupling is the size of eQVzz/h, for the isotope's tabulated quadrupole moment Q (Stone, IAEA, INDC(NDS)-0833, 2021).", "The gradients are those of the magnetic state, whose order, uneven filling of the orbitals or slight distortion can give a site a gradient or an asymmetry that the structure's symmetry forbids. Where it makes a site's atoms differ, the largest is given. An NQR line leaves out the hyperfine field of that order, which would split it.", "The remaining notes are on the crystal's structure and ground state.", "In our tests on five chlorides and bromides, the gap in r²SCAN with a U was up to 1.5 eV too narrow. We have tested no fluoride, whose gap may be several eV too narrow.", "r²SCAN+U can choose the wrong magnetic order, or give one to a crystal that really has none."], "caution": "The crystal's structure or ground state is in some doubt; see the notes after the results.", "structure": {"cell": {"a": 4.82, "c": 8.969}, "sites": [["Mg", "2c", "1/3", "2/3", 0.25], ["Mn", "2b", 0, 0, 0], ["F", "12i", 0.0226, 0.3165, 0.1172]], "relaxed_in": "r²SCAN+U (U = 1.7 eV on Mn)", "starting_structure": "a calculated one from the Alexandria database"}, "values": {"sites": {"Mg": {"Vzz_1e21_V_per_m2": -0.47, "asymmetry": 0.0, "isotope": "25Mg", "quadrupole_coupling_size_MHz": 2.26, "highest_NQR_line_MHz": 0.677}, "Mn": {"Vzz_1e21_V_per_m2": -0.25, "asymmetry": 0.0, "Vzz_axis": "along c", "isotope": "55Mn", "quadrupole_coupling_size_MHz": 2.0, "highest_NQR_line_MHz": 0.599}, "F": {"Vzz_1e21_V_per_m2": 15.1, "asymmetry": 0.15}}}, "ground_state": {"method": "r²SCAN+U", "program": "dft", "energy_above_hull_meV_per_atom": 12, "magnetic_order": "antiferromagnetic", "kind_of_order_is_decided_in_this_method": false}, "notes_on_the_results": {"notes": ["By Löwdin's projections, Mn's d orbitals hold 4.72 electrons, and dxy + dx²−y² − (dxz + dyz)/2 − dz² is 0.00, with z along the axis of Vzz. These counts move charge from anions to cations, so they compare only between sites with like neighbours, and to about 0.03 electron. A positive imbalance makes Vzz more positive, but uneven p orbitals, which aren't counted, often outweigh it.", "The remaining notes are on the crystal's structure and ground state.", "The crystal lies 12 meV per atom above another structure of this formula, one from the Materials Project in space group R-3.", "The magnetic order is undecided, since the lowest states are too close to rank with confidence.", "The gap depends on the order: in r²SCAN+U and on the same k-points, another state, with a net moment of 3.0 μB per formula unit, has a gap that is 0.30 eV narrower."]}, "run_times": {"this_property": ["r²SCAN+U single point with electric field gradients (16 atoms, 320 k-points, spin-polarised): 16 s on 16 vCPUs (AMD EPYC).", "r²SCAN+U single point (16 atoms, 320 k-points, spin-polarised): 18 s on 16 vCPUs (AMD EPYC).", "Together these used 9.1 vCPU-minutes."]}}